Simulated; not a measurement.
{"formula": "Pd5S2", "space_group": "C2/c", "property": "surface energy and work function", "of": {"face": "(1 1 0)", "termination": "S, with Pd at 0.11 Å beneath it as cut"}, "method": {"name": "r²SCAN on a slab", "program": "dft", "known_error": "In our r²SCAN tests, work functions were 0.2 eV too low on average and up to 0.7 (37 faces of 16 crystals), and five elements' mean surface energies within 21% of measurement; compounds' are untested."}, "notes": ["The surface stress is rough: in our test on one face of a metal, it went from 0.8 to 1.9 N/m with the mesh and the thickness.", "The cut breaks 20.0 Pd–S (2.37 to 2.63 Å) and 17.5 Pd–Pd (2.90 to 3.04 Å) bonds per nm², for the two new faces together.", "The slab is bare and stoichiometric. A learned potential (PET-OMat) chose its cut and starting positions, from which r²SCAN relaxed it, with its middle held. A reconstruction may have been missed, and no other thickness was tried."], "values": {"surface_energy_J_per_m2": 0.79, "work_function_eV": 5.08, "tensile_surface_stress_averaged_over_directions_N_per_m": 1.8, "outer_atoms_move_out_from_slab_middle_A": {"S": -0.06}}, "structure": {"cell": {"a": 13.492, "b": 5.828, "c": 5.487, "beta": 98.43}, "sites": [["Pd", "4e", 0, 0.137, 0.25], ["Pd", "8f", 0.0995, 0.4424, 0.9295], ["Pd", "8f", 0.2196, 0.1331, 0.2648], ["S", "8f", 0.1183, 0.1838, 0.6163]], "relaxed_in": "r²SCAN", "starting_structure": "a calculated one from the Alexandria database", "slab": {"atoms": 28, "thickness_A": 10.7, "surface_cell": {"a": 5.49, "b": 7.35, "gamma": 97.7}}}, "ground_state": {"method": "r²SCAN", "program": "dft", "energy_above_hull_meV_per_atom": 59, "magnetic_order": "none"}, "run_times": {"this_property": ["The learned potential PET-OMat, first guess at the structure, which DFT may not use (14 atoms): 10 s on 4 vCPUs (AMD EPYC).", "The learned potential PET-OMat, screening and relaxations of candidate slabs, 4 runs (at most 112 atoms): from 48 s (1 face) to 5.5 min (14 faces) on 16 vCPUs, summing to 9.8 min.", "r²SCAN relaxation in a fixed cell, 2 runs (35 k-points, cell with vacuum): 58 s (28 atoms, 5 steps) and 2.7 min (42 atoms, 9 steps) on 16 vCPUs (Intel Xeon).", "r²SCAN single point, 3 runs: from 39 s (28 atoms, 80 k-points, cell with vacuum) to 1.9 min (42 atoms, 70 k-points, cell with vacuum) on 16 vCPUs, summing to 4.5 min.", "r²SCAN single point (14 atoms, 1,050 k-points): 5 s on one H100 GPU.", "r²SCAN single point, 2 runs: 91 s (56 atoms, 49 k-points, cell with vacuum) and 1.7 min (28 atoms, 490 k-points) on 16 vCPUs (AMD EPYC).", "r²SCAN relaxation in a fixed cell (56 atoms, 25 k-points, cell with vacuum, 7 steps): 2.5 min on 16 vCPUs (Intel Xeon).", "Together these used 6.3 vCPU-hours and 5 s of an H100.", "These runs were for 3 cuts of its faces together."]}}